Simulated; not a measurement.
{"formula": "Sr2Pt6SbAs", "space_group": "Pmmn", "property": "Bader charges", "method": {"name": "r²SCAN, with Bader's analysis of the density", "program": "our DFT code", "known_error": "In our tests on over 100 crystals, our DFT code's and VASP's mean charges of an element differed by 0.01 e in the median, and by about 0.3 e at most, in perchlorates, where our DFT code's match a calculation with all the electrons."}, "notes": ["Sites are numbered by element in the order of the structure's list, and are given only where an element's atoms differ by 0.05 e or more.", "A Bader charge is not an oxidation state: in a salt it's usually smaller, and in an alloy it also counts how the atoms share the space.", "Our own script averages the atoms' charges, and gives any maximum of the density on a bond between two like atoms of a non-metal or metalloid to those atoms.", "Electrons between the atoms, as in an electride, count as an atom's unless the density has a maximum there.", "The values leave out spin–orbit coupling."], "structure": {"origin_choice": 2, "cell": {"a": 5.641, "b": 8.598, "c": 8.77}, "sites": [["Sr", "4e", 0.25, 0.4998, 0.2247], ["Pt", "4e", 0.25, 0.5038, 0.6053], ["Pt", "4f", 0.0011, 0.25, 0.5031], ["Pt", "4f", 0.506, 0.25, 0.0168], ["Sb", "2a", 0.25, 0.25, 0.7732], ["As", "2b", 0.25, 0.75, 0.7531]], "relaxed_in": "r²SCAN", "starting_structure": "a calculated one from the Alexandria database"}, "values": {"mean_charges_e": {"Sr": 1.48, "Pt": -0.61, "Sb": 0.55, "As": 0.14}, "charges_of_unlike_sites_e": {"Pt1": -0.54, "Pt2": -0.45, "Pt3": -0.83}, "mean_basin_volumes_Å3": {"Sr": 18.0, "Pt": 23.1, "Sb": 20.9, "As": 16.9}}, "ground_state": {"method": "r²SCAN", "program": "our DFT code", "energy_above_hull_meV_per_atom": 21, "magnetic_order": "none"}, "run_times": {"this_property": ["Our DFT code, r²SCAN single point with Bader charges (20 atoms, 192 k-points): 14 s on 16 vCPUs (AMD EPYC)."]}}